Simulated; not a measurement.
{"formula": "CuCo4GaS8", "space_group": "F-43m", "property": "band gap", "method": {"name": "HSE06, without phonons or spin–orbit coupling, but for the values that name the coupling", "program": "dft", "known_error": "In our tests on eight compounds of Cr, Fe, Co or Ni without moments, HSE06's gap was always wider than the measured one, by 0.5 to 2.3 eV, about as much as it lay above plain r²SCAN's."}, "notes": ["If this gap lies between the filled and the empty d levels of Co, HSE06 may overstate it, since in pyrite it sets such levels over 1 eV farther apart than GW does (Zhang and Jiang, 2021, Front. Chem. 9, 747972).", "HSE06's band edges were sought on its k-mesh, at points where the ground state's bands lie at or near their edges, and where its own levels pointed to a narrower gap. So a place that symmetry doesn't fix is usually taken from those bands, and is only rough.", "Coordinates of k are in the reciprocal axes of the conventional cell."], "structure": {"cell": {"a": 9.534}, "sites": [["Cu", "4a", 0, 0, 0], ["Co", "16e", 0.6277, 0.6277, 0.6277], ["Ga", "4c", 0.25, 0.25, 0.25], ["S", "16e", 0.3886, 0.3886, 0.3886], ["S", "16e", 0.8615, 0.8615, 0.8615]], "relaxed_in": "r²SCAN", "starting_structure": "a guess, made by putting other elements into another crystal's structure, and relaxing or resizing it with learned potentials"}, "values": {"band_gap_eV": 1.6, "gap_type": "indirect", "valence_top_at": "Γ", "conduction_bottom_at": "near k = (0.99, 0.1, 0.1)", "least_direct_gap_eV": 2.33, "least_direct_gap_at": "near k = (0.99, 0.1, 0.1)", "band_gap_with_spin_orbit_eV": 1.57}, "ground_state": {"method": "r²SCAN", "program": "dft", "energy_above_hull_meV_per_atom": 0, "band_gap_eV": 0.9, "magnetic_order": "none"}, "notes_on_the_results": {"notes": ["The gap with spin–orbit coupling is HSE06's, less the 0.03 eV that the coupling takes from the gap in r²SCAN on this structure."]}, "run_times": {"this_property": ["HSE06 single point with band energies (14 atoms, 4×4×4 k-mesh, bands at 3 k-points): 39 s on 16 vCPUs (AMD EPYC).", "r²SCAN+SOC single point with band energies (14 atoms, 4×4×4 k-mesh, with a search for the band edges over many further k-points): 28 s on 16 vCPUs (AMD EPYC).", "Together these used 18 vCPU-minutes.", "Of these, the runs added for a study of the band edges with spin–orbit coupling (methods run: r²SCAN+SOC) used 7.5 vCPU-minutes.", "A calculation may also rest on runs that weren't added for it."]}}